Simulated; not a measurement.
{"formula": "NaAgCrBr6", "space_group": "P312", "property": "band gap", "method": {"name": "HSE06, without phonons or spin–orbit coupling", "program": "dft", "known_error": "In our tests HSE06 and r²SCAN disagreed on which magnets are half-metals, as on Co₂MnSi and Co₂FeSi, and we have no test of one spin's gap against measurement."}, "notes": ["HSE06 exaggerates a metal's splitting of the spins, and can make a half-metal of one that really has no such gap, or no moments.", "The calculation keeps the crystal's symmetry, so it could miss a gap that needs orbitals or charges to order, or atoms to pair.", "The remaining notes are on the crystal's structure and ground state.", "r²SCAN+U+rVV10 can choose the wrong magnetic order, or give one to a crystal that really has none."], "caution": "The crystal's structure or ground state is in some doubt; see the notes after the results.", "structure": {"cell": {"a": 6.741, "c": 6.23}, "sites": [["Na", "1a", 0, 0, 0], ["Ag", "1d", "1/3", "2/3", 0.5], ["Cr", "1f", "2/3", "1/3", 0.5], ["Br", "6l", 0.3708, 0.0241, 0.7362]], "relaxed_in": "r²SCAN+U+rVV10 (U = 1 eV on Cr)", "starting_structure": "a calculated one from the Alexandria database"}, "values": {"band_gap_eV": 0.0, "gap_of_one_spin_eV": 4.19, "sizes_of_the_largest_moments_within_atomic_spheres_μB": {"Cr": 2.92, "Ag": 0.26, "Br": 0.12}}, "ground_state": {"method": "r²SCAN+U+rVV10", "program": "dft", "energy_above_hull_meV_per_atom": 63, "band_gap_eV": 0.0, "magnetic_order": "ferrimagnetic"}, "notes_on_the_results": {"notes": ["It is a half-metal in HSE06: the minority spin has a gap of 4.19 eV, with the Fermi level about 0.5 eV above the gap's lower edge.", "In r²SCAN+U+rVV10 it is a half-metal too.", "The remaining notes are on the crystal's structure and ground state.", "The crystal comes out as a metal with its U, which suits insulators: a U favours moments, and an order of charges or orbitals that would open a gap can be missed."]}, "run_times": {"this_property": ["HSE06 single point with band energies (9 atoms, 80 k-points, bands at 6 k-points, spin-polarised): 99 s on 16 vCPUs (Intel Xeon).", "HSE06 single point with band energies (9 atoms, 80 k-points, bands at 6 k-points, spin-polarised): 83 s on 32 vCPUs (Intel Xeon).", "PBEsol+U single point, 6 runs (9 atoms, 12 k-points, spin-polarised): 11 to 19 s each on 4 vCPUs (Intel Xeon), summing to 87 s.", "PBEsol+U search for the lowest filling of the orbitals (9 atoms, 12 k-points, spin-polarised, light settings): 6 s on 4 vCPUs (Intel Xeon).", "Together these used 77 vCPU-minutes."]}}